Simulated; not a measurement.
{"formula": "Y3Au4Sn4", "space_group": "Immm", "property": "Mössbauer parameters", "of": {"nucleus": "119Sn"}, "method": {"name": "r²SCAN", "program": "dft", "known_error": "In our tests its isomer shifts missed 27 measured ones by 0.12 mm/s on average, and its splittings were typically a quarter off, and too large for tin(II)."}, "notes": ["The parameters are for atoms at rest. Velocities are for the γ ray of 23.87 keV. The splitting has the sign of eQVzz, for the excited level's tabulated quadrupole moment Q of −132 mb (Stone, IAEA, INDC(NDS)-0833, 2021). A site's number counts its element's sites in the structure's order.", "The isomer shift is against CaSnO₃ or SnO₂, from the density at the nucleus by a straight line that is fitted to the measured shifts of 27 sites. How well it ranks similar crystals hasn't been tested.", "Spin–orbit coupling is left out, which can move the gradients at and beside Au and Sn. In our tests it moved some heavy elements' by next to nothing, and Bi's in Bi₂Se₃ by over half."], "structure": {"cell": {"a": 4.552, "b": 7.219, "c": 15.438}, "sites": [["Y", "2a", 0, 0, 0], ["Y", "4j", 0.5, 0, 0.3697], ["Au", "8l", 0, 0.2967, 0.3312], ["Sn", "4h", 0, 0.197, 0.5], ["Sn", "4i", 0, 0, 0.214]], "relaxed_in": "r²SCAN", "starting_structure": "a guess, made by putting other elements into another crystal's structure, and relaxing or resizing it with learned potentials"}, "values": {"sites": {"Sn1": {"isomer_shift_mm_per_s": 1.71, "quadrupole_splitting_mm_per_s": 0.79, "Vzz_1e21_V_per_m2": -9.24, "asymmetry": 0.46, "Vzz_axis": "along a"}, "Sn2": {"isomer_shift_mm_per_s": 1.64, "quadrupole_splitting_mm_per_s": -0.85, "Vzz_1e21_V_per_m2": 9.69, "asymmetry": 0.57, "Vzz_axis": "along b"}}, "mean_isomer_shift_mm_per_s": 1.67}, "ground_state": {"method": "r²SCAN", "program": "dft", "energy_above_hull_meV_per_atom": 107, "magnetic_order": "none"}, "notes_on_the_results": {"notes": ["By Löwdin's projections, Sn1's valence shell holds 1.38 s and 3.20 p electrons, of which the p orbital along the axis of Vzz holds 1.17 electrons, and the two across it 1.02 each on average; Sn2's valence shell holds 1.47 s and 3.28 p electrons, of which the p orbital along the axis of Vzz holds 1.02 electrons, and the two across it 1.13 each on average. These counts move charge from anions to cations, so they compare only between sites with like neighbours, and to about 0.03 electron. In our tests an imbalance of under 0.2 electron followed the gradient poorly. In a few test crystals an s electron was worth about +3.6 mm/s of shift, and a p electron −0.4."]}, "run_times": {"this_property": ["r²SCAN single point with electric field gradients, 2 runs (11 atoms): 11 s (432 k-points) and 22 s (960 k-points) on 16 vCPUs (Intel Xeon).", "r²SCAN single point (11 atoms, 432 k-points): 13 s on 16 vCPUs (Intel Xeon).", "Together these used 12 vCPU-minutes."]}}